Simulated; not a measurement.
{"formula": "Mg2HfZrN4", "space_group": "P2/m", "property": "lattice thermal conductivity", "of": {"temperature_K": 300}, "method": {"name": "the phonons' Boltzmann equation with three-phonon, four-phonon and isotope scattering, and wave-like tunnelling between branches, on forces from r²SCAN", "program": "The DFT code, phono3py 4.13 and FourPhonon 1.3, with our own scripts for the force constants", "known_error": "In our test of r²SCAN near 300 K on 44 crystals that are bonded in three dimensions, it lay typically 13% above single crystals' measured values and 50% above polycrystals', and one in ten was off by a factor of 2."}, "notes": ["Hf and Zr are ordered here on sites with like surroundings, over which a real sample may mix them at random. The conductivity is the ordered model's. Scattering by disorder is left out, so the disordered alloy's may be several times lower, above all where it mixes unlike masses.", "The conductivity is a mean over directions, for the perfect lattice as it is at 0 K, whether or not that survives to this temperature.", "The force constants were fitted to the forces in 178 randomly displaced supercells, with Born charges found by perturbation theory with r²SCAN.", "The strongest bonds set the cubic forces' share, which says little of a loosely held atom.", "The carriers' medians are weighted by the heat that each mode carries, and that of the free path needn't be the product of the other two. These medians follow whichever modes still carry the heat, so more scattering can raise them.", "Branches are counted from the lowest at each wavevector.", "The phonons' mesh has 1,377 wavevectors, and a listed mode's share of the heat is that of all its equivalent wavevectors together. The modes nearest Γ also stand for the longer waves that the mesh misses, so their shares, and those of the lowest frequencies, depend on the mesh.", "Tunnelling between branches is in the conductivity, and is left out of the shares of the heat and of the medians.", "Wavevectors q are in the reciprocal axes of the conventional cell.", "The values leave out spin–orbit coupling.", "The remaining notes are on the crystal's structure and ground state.", "The gap in r²SCAN is typically 20 to 30% too narrow, by our tests."], "structure": {"cell": {"a": 5.445, "b": 3.197, "c": 5.538, "beta": 109.82}, "sites": [["Mg", "1a", 0, 0, 0], ["Mg", "1f", 0, 0.5, 0.5], ["Hf", "1e", 0.5, 0.5, 0], ["Zr", "1g", 0.5, 0, 0.5], ["N", "2m", 0.2625, 0, 0.7561], ["N", "2n", 0.2623, 0.5, 0.2521]], "relaxed_in": "r²SCAN", "starting_structure": "a calculated one from the Alexandria database"}, "values": {"conductivity_W_per_m_K": 12, "conductivity_by_axis_W_per_m_K": {"a": 9.6, "b": 15, "c": 13}, "principal_conductivities_W_per_m_K": [8.7, 13, 15], "isotopically_pure_conductivity_W_per_m_K": 13, "conductivity_in_100_nm_grains_W_per_m_K": 7.5, "conductivity_by_axis_within_one_100_nm_grain_W_per_m_K": {"a": 5.0, "b": 10, "c": 8.0}, "frequency_below_which_heat_is_carried_in_100_nm_grains_cm-1": {"50%": 138, "90%": 392}, "percent_of_heat_by_the_lowest_three_branches_in_100_nm_grains": 51, "lattice_thermal_diffusivity_mm2_per_s": 4.4, "isochoric_heat_capacity_MJ_per_m3_K": 2.79, "heat_carriers": {"median_free_path_nm": 45, "median_speed_km_per_s": 4.0, "median_lifetime_ps": 10.0, "percent_of_heat_capacity_that_carries_half_the_heat": 0.75}, "frequency_below_which_heat_is_carried_cm-1": {"50%": 82, "90%": 281}, "percent_of_heat_by_frequency_cm-1": {"0 to 50": 21, "50 to 100": 36, "100 to 150": 14, "150 to 200": 10, "200 to 250": 5, "250 to 300": 5, "300 to 350": 1, "350 to 400": 1, "400 to 450": 2, "over 450": 3}, "percent_of_heat_by_branch": {"1": 14, "2": 29, "3": 26, "4": 8, "5": 6, "6": 2, "7 to 24": 16}, "modes_that_carry_the_most_heat": [{"branch": 3, "at": "q = (0, 0, 1/9)", "equivalent_wavevectors": 2, "frequency_cm-1": 58, "speed_km_per_s": 8.0, "lifetime_ps": 71, "percent_of_heat": 4.7}, {"branch": 3, "at": "q = (1/9, 0, 0)", "equivalent_wavevectors": 2, "frequency_cm-1": 52, "speed_km_per_s": 6.8, "lifetime_ps": 78, "percent_of_heat": 3.8}, {"branch": 2, "at": "q = (1/9, 1/17, 0)", "equivalent_wavevectors": 4, "frequency_cm-1": 45, "speed_km_per_s": 4.5, "lifetime_ps": 92, "percent_of_heat": 3.3}, {"branch": 3, "at": "q = (0, 1/17, 0)", "equivalent_wavevectors": 2, "frequency_cm-1": 49, "speed_km_per_s": 7.8, "lifetime_ps": 55, "percent_of_heat": 3.0}, {"branch": 1, "at": "q = (1/9, 0, −1/9)", "equivalent_wavevectors": 2, "frequency_cm-1": 40, "speed_km_per_s": 4.8, "lifetime_ps": 110, "percent_of_heat": 2.8}, {"branch": 2, "at": "q = (0, 1/17, 0)", "equivalent_wavevectors": 2, "frequency_cm-1": 30, "speed_km_per_s": 4.8, "lifetime_ps": 140, "percent_of_heat": 2.8}, {"branch": 3, "at": "q = (0, 1/17, 1/9)", "equivalent_wavevectors": 4, "frequency_cm-1": 72, "speed_km_per_s": 7.4, "lifetime_ps": 23, "percent_of_heat": 2.2}, {"branch": 2, "at": "q = (0, 1/17, 1/9)", "equivalent_wavevectors": 4, "frequency_cm-1": 46, "speed_km_per_s": 4.5, "lifetime_ps": 55, "percent_of_heat": 2.0}], "heat_capacity_weighted_anharmonic_linewidth_percent_of_frequency": 2.0, "cubic_forces_at_classical_thermal_displacements_percent_of_harmonic": 11, "four_phonon_percent_of_heat_carrying_phonons_scattering": 6, "tunnelling_percent_of_conductivity": 3}, "ground_state": {"method": "r²SCAN", "program": "dft", "energy_above_hull_meV_per_atom": 13, "magnetic_order": "none"}, "notes_on_the_results": {"notes": ["The direction of the lowest principal value lies 5° from the normal to b and c.", "The conductivity would be 6% higher without four-phonon scattering, and 1% lower in the relaxation-time approximation.", "Our own correction for the longest sound waves, which phono3py's mesh samples poorly, gives 14% of the conductivity.", "The grains' walls are taken to scatter every phonon. The conductivity in grains includes 0.35 W/(m K) of tunnelling, which was calculated again with the walls' scattering added to the modes' widths. The values by axis within one grain include tunnelling.", "By the fitted force constants, the lowest optical mode at Γ is 107 cm⁻¹, moving the atoms mostly along a, with 51% of its kinetic energy on Zr and 39% on Hf; and the lowest mode of the waves that double the cell, at q = (1/2, 0, 0), is 70 cm⁻¹, moving the atoms mostly along b, with 72% of its kinetic energy on Hf and 24% on Zr. A mode can be low because its atoms are heavy, so these shares needn't show which atom is held most loosely.", "A separate calculation of its harmonic spectrum, by frozen waves, found no imaginary mode at its own wavevectors."]}, "run_times": {"this_property": ["Drawing of randomly displaced supercells: 2 s on 4 vCPUs (AMD EPYC).", "r²SCAN single point, 156 runs: from 10 s (24 atoms, 18 k-points) to 28 s (40 atoms, 15 k-points) on 4 vCPUs (AMD EPYC), summing to 47 min.", "r²SCAN single point, 26 runs: from 9 s (40 atoms, 18 k-points) to 19 s (40 atoms, 36 k-points) on 16 vCPUs (AMD EPYC), summing to 5.1 min.", "r²SCAN DFPT permittivity and Born charges with their ground state (8 atoms, 250 k-points, further k-points of its own for the field's response): 22 s on 16 vCPUs (AMD EPYC).", "phono3py and FourPhonon, phonon Boltzmann transport with three-phonon scattering and randomly sampled four-phonon processes, after a fit of force constants to given forces (8 atoms, 1,377 three-phonon q-points): 4.7 min on 16 vCPUs (AMD EPYC).", "Together these used 5.8 vCPU-hours."]}}